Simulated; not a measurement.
{"formula": "BaPdGa", "space_group": "P4/nmm", "property": "relaxed structure and formation energy", "method": {"name": "r²SCAN+rVV10", "program": "dft"}, "notes": ["A learned potential took the relaxation's first steps, and DFT finished it. No distortion of lower symmetry was looked for, except any that an order of spins or orbitals brings, so the crystal may be unstable against one.", "The hull is built from a list of measured and predicted phases of these elements, in the same method. Most of those were relaxed by a learned potential and then loosely by DFT, which in a few left the potential's cell as it was.", "In our tests the cohesive energies of 22 transition metals missed by 0.4 eV per atom on average, and a compound carries its elements' errors in proportion.", "The states at the Fermi level are averaged over about 0.1 eV."], "structure": {"origin_choice": 2, "cell": {"a": 4.603, "c": 7.751}, "sites": [["Ba", "2c", 0.25, 0.25, 0.3094], ["Pd", "2a", 0.75, 0.25, 0], ["Ga", "2c", 0.25, 0.25, 0.8537]], "relaxed_in": "r²SCAN+rVV10", "before_relaxation": {"source": "a calculated one from the Alexandria database", "space_group": "P4/nmm", "origin_choice": 2, "cell": {"a": 4.69, "c": 7.826}, "sites": [["Ba", "2c", 0.25, 0.25, 0.3082], ["Pd", "2a", 0.75, 0.25, 0], ["Ga", "2c", 0.25, 0.25, 0.8554]]}}, "values": {"formation_energy_eV_per_atom": -0.632, "energy_above_hull_meV_per_atom": 58, "cohesive_energy_eV_per_atom": 3.87, "band_gap_eV": 0.0, "states_at_fermi_level_per_eV_per_atom": 0.63, "unenhanced_sommerfeld_coefficient_mJ_per_K2_per_mol_of_atoms": 1.49, "density_g_per_cm3": 6.34, "volume_Å3_per_atom": 27.38, "magnetic_order": "none", "dimensions_of_bonding": 3, "is_polar": false, "nearest_neighbours_Å": {"Pd–Ga": 2.57, "Ba–Pd": 3.32}, "neighbours": {"Ba": "4 Pd at 3.32 Å and 6 Ga (4 at 3.49, 1 at 3.53 and 1 at 4.22 Å)", "Pd": "4 Ga at 2.57 Å, 4 Pd at 3.26 Å and 4 Ba at 3.32 Å", "Ga": "4 Pd at 2.57 Å, 6 Ba (4 at 3.49, 1 at 3.53 and 1 at 4.22 Å) and 4 Ga at 3.97 Å"}, "lowest_mixture_of_other_formulas": [{"formula": "Ba3Pd3Ga2", "space_group": "Pnma", "share_of_atoms": 0.667, "formation_energy_eV_per_atom": -0.66, "structure_is_from": "Alexandria"}, {"formula": "BaGa2", "space_group": "P6/mmm", "share_of_atoms": 0.167, "formation_energy_eV_per_atom": -0.582, "structure_is_from": "the Materials Project"}, {"formula": "BaPd3Ga2", "space_group": "P6/mmm", "share_of_atoms": 0.167, "formation_energy_eV_per_atom": -0.775, "structure_is_from": "Alexandria"}], "energy_above_that_mixture_meV_per_atom": 34}, "notes_on_the_results": {"notes": ["The formation energy is relative to bcc Ba, fcc Pd (ferromagnetic in r²SCAN+rVV10, unlike the real metal; the moments lower that metal by about 10 meV per Pd atom) and α-Ga.", "The crystal lies 58 meV per atom above another structure of this formula, one from Alexandria in space group P2_13. That structure has a formation energy of −0.690 eV per atom and 26.8 Å³ per atom, and is listed with 12 atoms in its primitive cell. On its own mesh of k-points, that structure's gap is zero in r²SCAN+rVV10.", "No lower state came from starting with parallel or opposed spins."], "on_the_method": {"known_error": "On compounds with a large volume per atom in our tests, it missed measured formation enthalpies by 0.06 eV per atom and volumes by 1.7% on average. Its competing phases and elements may have used any of our builds. Put on one zero, their energies agreed within 0.13 meV per atom in nine of ten, but about one magnetic run in fifty ended in another state."}}, "run_times": {"relaxation_and_ground_state": ["The learned potential PET-MAD, first guess at the structure, which DFT may not use (6 atoms): 11 s on 4 vCPUs (AMD EPYC).", "r²SCAN+rVV10 single point, 8 runs (6 atoms): from 7 s (192 k-points, light settings) to 12 s (192 k-points, spin-polarised, light settings) on 4 vCPUs (Intel Xeon), summing to 80 s.", "r²SCAN+rVV10 single point, 4 runs (12 atoms, spin-polarised, light settings): from 13 s (96 k-points) to 39 s (128 k-points) on 16 vCPUs (Intel Xeon), summing to 90 s.", "r²SCAN+rVV10 relaxation (6 atoms, 216 k-points, 6 steps): 28 s on 4 vCPUs (Intel Xeon).", "r²SCAN+rVV10 relaxation (6 atoms, 512 k-points, 5 steps): 23 s on 16 vCPUs (Intel Xeon).", "r²SCAN+rVV10 single point with band energies (6 atoms, 294 k-points, bands at 138 k-points): 12 s on 16 vCPUs (Intel Xeon).", "Together these used 41 vCPU-minutes."]}}